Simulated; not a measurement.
{"formula": "AgGaTe2", "space_group": "I-42d", "property": "the electronic and static permittivities, Born charges and optical vibrations at Γ", "method": {"name": "the dielectric response, starting from the crystal as relaxed in r²SCAN+D4", "program": "our DFT code", "as_run": ["Our DFT code calculated the response to a field by perturbation theory in r²SCAN, and the vibrations at Γ from displacements in r²SCAN+D4, for the relaxed crystal."], "in_general": "Perturbation theory gives the electronic permittivity and, except in most magnets, the Born charges. Where it can't take the ground state's functional, another stands in. Harmonic vibrations give the ions' part. Against measurements, r²SCAN's electronic permittivity was typically 5% off (HSE06's 2%), at worst 31% high or 66% low, and the top frequency 3%. Across 120 crystals, r²SCAN's static permittivity was typically 4% off below 20, and 21% above. Our DFT code gives the electrons' response and force constants. A repeat uses VASP. Our own scripts take slopes where runs give only forces or Berry phases, impose symmetry and sum rules, find the modes, and apply Gonze and Lee's formulas.", "caveats": ["In our tests r²SCAN's ε∞ was 7% above measurement in GaAs, but 29% in Cu₂O, whose band edge has d states."]}, "notes": ["Our DFT code calculated the response to a field by perturbation theory in r²SCAN, and the vibrations at Γ from displacements in r²SCAN+D4, for the relaxed crystal."], "caution": "Some of these results are doubtful; see the notes after them.", "structure": {"cell": {"a": 6.337, "c": 12.06}, "sites": [["Ag", "4a", 0, 0, 0], ["Ga", "4b", 0, 0, 0.5], ["Te", "8d", 0.2689, 0.25, 0.125]], "relaxed_in": "r²SCAN+D4", "starting_structure": "a measured one from the Crystallography Open Database"}, "values": {"electronic_permittivity": null, "static_permittivity": null, "refractive_index": null, "birefringence": null, "lowest_optical_vibration_at_Γ_in_cm⁻¹": null, "highest_vibration_at_Γ_without_the_longitudinal_shift_in_cm⁻¹": null, "highest_vibration_at_Γ_with_the_longitudinal_shift_in_cm⁻¹": null}, "notes_on_the_results": {"notes": ["This tool's values are printed only as calculated, and are too unsure to count as results. The response to a field didn't converge with the k-points. Our DFT code puts the error of ε∞ at 0.7.", "Electronic permittivity ε∞, with the ions held: 9.90 in the plane of a and b and 10.07 along c, with a mean of 9.96. Well below the gap and above the vibrations, the mean gives a refractive index of 3.156, and the birefringence is 0.026, with the higher index for a field along c. In r²SCAN, whose gaps are usually too narrow, the least direct gap is only 0.79 eV, so the index and the figures that follow from it may be too large. In our tests r²SCAN's ε∞ was 7% above measurement in GaAs, but 29% in Cu₂O, whose band edge has d states.", "Born charges in e, as means over directions: Ag +1.09, Ga +2.60, Te −1.85 (principal values −2.59, −1.60 and −1.34).", "Static permittivity, with the ions free and the cell held: 11.9 in the plane of a and b and 12.4 along c, with a mean of 12.1. Of the 2.12 that the ions add to the mean, 0.55 comes from the vibration at 204 cm⁻¹ (kinetic energy 76% Ga and 24% Te), 0.49 from that at 197 cm⁻¹ (56% Ga and 44% Te) and 0.40 from that at 197 cm⁻¹ (60% Ga and 40% Te). The lowest vibration that adds 0.1 or more is at 115 cm⁻¹ (60% Ag, 27% Te and 12% Ga), and adds 0.19. The polar vibrations' mean frequency, weighted by what each adds and taken over inverse squares, is 167 cm⁻¹. That leaves out those under 115 cm⁻¹, which together add only 0.06.", "Optical vibrations at Γ, without the longitudinal shift, in cm⁻¹: 29* (×2), 53*, 57, 67* (×2), 115* (×2), 124, 129, 130, 133*, 137* (×2), 143, 197* (×2), 197*, 203, 204* (×2). Those marked * are infrared-active. The lowest one's kinetic energy is 54% Ag and 42% Te, and the highest one's 76% Ga and 24% Te. With the field that a long polar wave brings, the highest frequency in any direction is 216 cm⁻¹."], "on_the_method": {"caveats": ["This tool's values are printed only as calculated, and are too unsure to count as results.", "In r²SCAN, whose gaps are usually too narrow, the least direct gap is only 0.79 eV, so the index and the figures that follow from it may be too large."]}}, "run_times": {"this_calculation": ["Our DFT code, r²SCAN+D4 finite-difference Γ-point phonons with their ground state (8 atoms, 147 k-points): 57 s on 16 vCPUs (AMD EPYC).", "Our DFT code, r²SCAN DFPT permittivity and Born charges with their ground state (8 atoms, 147 k-points, 320-point k-mesh for the field's response in a reduced basis): 2.6 min on 16 vCPUs (AMD EPYC).", "Our DFT code, r²SCAN DFPT permittivity and Born charges with their ground state (8 atoms, 800 k-points, 1,920-point k-mesh for the field's response in a reduced basis): 9.8 min on 32 vCPUs (AMD EPYC).", "Together these used 6.2 vCPU-hours."]}}